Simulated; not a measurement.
{"formula": "Li5S2Cl", "space_group": "P2_1/c", "property": "relaxed structure and formation energy", "method": {"name": "r²SCAN", "program": "dft", "known_error": "On compounds other than oxides and halides in our tests, it missed measured formation enthalpies by 0.06 eV per atom and volumes by 1.6% on average. Its competing phases and elements may have used any of our builds. Put on one zero, their energies agreed within 0.13 meV per atom in nine of ten, but about one magnetic run in fifty ended in another state."}, "notes": ["A learned potential took the relaxation's first steps, and DFT finished it. No distortion of lower symmetry was looked for, except any that an order of spins or orbitals brings, so the crystal may be unstable against one.", "The hull is built from a list of measured and predicted phases of these elements, in the same method. Most of those were relaxed by a learned potential and then loosely by DFT, which in a few left the potential's cell as it was.", "A label such as Li1 counts that element's sites, in the structure's order.", "The formation energy is relative to bcc Li, orthorhombic S₈ and Cl₂ molecules.", "Our list of phases has no other structure of this formula, so none was compared.", "The gap in r²SCAN is typically 20 to 30% too narrow, by our tests."], "structure": {"cell": {"a": 9.977, "b": 7.819, "c": 6.978, "beta": 105.88}, "sites": [["Li", "4e", 0.0171, 0.1312, 0.1933], ["Li", "4e", 0.2315, 0.1316, 0.652], ["Li", "4e", 0.2427, 0.6148, 0.6481], ["Li", "4e", 0.4063, 0.125, 0.0419], ["Li", "4e", 0.4252, 0.6277, 0.0556], ["S", "4e", 0.1519, 0.1249, 0.9441], ["S", "4e", 0.499, 0.1237, 0.7479], ["Cl", "4e", 0.1764, 0.6295, 0.9546]], "relaxed_in": "r²SCAN", "before_relaxation": {"source": "a calculated one from the Alexandria database", "space_group": "P2_1/c", "cell": {"a": 10.04, "b": 7.864, "c": 7.035, "beta": 106.02}, "sites": [["Li", "4e", 0.0166, 0.1337, 0.1918], ["Li", "4e", 0.2316, 0.1314, 0.651], ["Li", "4e", 0.2433, 0.6139, 0.6481], ["Li", "4e", 0.4062, 0.1246, 0.0421], ["Li", "4e", 0.4261, 0.6284, 0.0554], ["S", "4e", 0.1508, 0.125, 0.9423], ["S", "4e", 0.4981, 0.1235, 0.7478], ["Cl", "4e", 0.1776, 0.6303, 0.9536]]}}, "values": {"formation_energy_eV_per_atom": -1.607, "energy_above_hull_meV_per_atom": 43, "cohesive_energy_eV_per_atom": 3.49, "band_gap_eV": 4.26, "gap_is_direct": false, "least_direct_gap_eV": 4.37, "density_g_per_cm3": 1.7, "volume_Å3_per_atom": 16.36, "magnetic_order": "none", "dimensions_of_bonding": 3, "is_polar": false, "nearest_neighbours_Å": {"Li–S": 2.38, "Li–Cl": 2.39}, "neighbours": {"Li1": "3 S (1 at 2.47, 1 at 2.62 and 1 at 2.69 Å), 2 Cl at 2.68 and 2.90 Å and 1 Li at 2.90 Å", "Li2": "3 S (1 at 2.38, 1 at 2.39 and 1 at 2.57 Å) and 1 Cl at 2.44 Å [LiS₃Cl tetrahedron, angles 101 to 114°]", "Li3": "2 S at 2.38 and 2.48 Å and 2 Cl at 2.40 and 2.41 Å [LiS₂Cl₂ tetrahedron, angles 104 to 115°]", "Li4": "4 S (1 at 2.44, 2 at 2.46 and 1 at 2.47 Å) [LiS₄ tetrahedron, angles 105 to 111°]", "Li5": "3 S (2 at 2.38 and 1 at 2.44 Å) and 1 Cl at 2.39 Å [LiS₃Cl tetrahedron]", "S1": "7 Li at 2.38 to 2.69 Å", "S2": "8 Li at 2.38 to 2.57 Å", "Cl": "6 Li at 2.39 to 2.90 Å"}, "shortest_distances_of_other_pairs_Å": {"Li–Li": 2.72}, "lowest_mixture_of_other_formulas": [{"formula": "Li2S", "space_group": "Fm-3m", "share_of_atoms": 0.75, "formation_energy_eV_per_atom": -1.511, "structure_is_from": "the Materials Project"}, {"formula": "LiCl", "space_group": "Fm-3m", "share_of_atoms": 0.25, "formation_energy_eV_per_atom": -2.071, "structure_is_from": "the Materials Project"}], "energy_above_that_mixture_meV_per_atom": 43}, "notes_on_the_results": {"notes": ["Through its 2 to 4 S and 0 to 2 Cl, each Li shares edges with 5 to 7 Li, and corners with 13 to 15 Li (Li–S/Cl–Li 92 to 179°).", "No moments survive from a start with parallel spins.", "The band gap is indirect, from Γ to the zone-boundary point k = (0.5, 0, 0). The least direct gap lies at the zone-boundary point k = (0.5, 0, 0). Here k is in the reciprocal axes of the conventional cell."]}, "run_times": {"relaxation_and_ground_state": ["The learned potential PET-MAD, first guess at the structure, which DFT may not use (32 atoms): 9 s on 4 vCPUs (AMD EPYC).", "r²SCAN single point, 2 runs (32 atoms): 7 s (72 k-points) and 9 s (24 k-points, spin-polarised) on 16 vCPUs.", "r²SCAN relaxation (32 atoms, 24 k-points, 4 steps): 7 s on 16 vCPUs (Intel Xeon).", "r²SCAN single point with band energies, 2 runs (32 atoms, 24 k-points): 8 s (bands at 28 k-points) and 25 s (bands at 76 k-points) on 16 vCPUs (Intel Xeon).", "Together these used 16 vCPU-minutes."]}}